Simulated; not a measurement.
{"material": "amorphous B₆₃Ca₃₇ oxide", "nominal_atomic_percent": {"B": 27.21, "Ca": 15.98, "O": 56.8}, "how_its_cells_were_made": "The learned potential PET-MAD-S 1.6 cooled 6 melts of about 100 atoms (starting temperature 2400 to 2800 K) at 65 to 77 K/ps, with its pressure corrected to DFT's, to 45% of their starting temperature, and then to 300 K in a few ps. VASP, in r²SCAN+rVV10 without spin, then relaxed each glass's atoms and volume at 0 K. Springs kept the hot anions from pairing. So fast a quench leaves more disorder than a real glass has, and the composition may really crystallise or unmix.", "caution": "Some of these results are doubtful; see the notes after them.", "cell": "Number 1 of 6. One cell's values scatter about the glass's.", "atoms_in_the_cell": {"B": 28, "Ca": 16, "O": 58}, "structure": {"method": "A learned potential's quench, last relaxed in r²SCAN+rVV10 by our DFT code.", "cubic_cell_side_angstrom": 10.655, "positions_angstrom": {"B": [[3.43, 7.1, 8.82], [3.13, 4.74, 4.25], [0.8, 1.5, 8.26], [4.06, 3.18, 7.26], [7.3, 0.8, 2.19], [2.97, 5.4, 6.72], [8.69, 9.17, 5.68], [7.12, 9.81, 8.42], [2.72, 5.61, 0.02], [8.24, 4.46, 4.19], [2.38, 1.07, 3.88], [9.05, 2.35, 3.22], [4.12, 9.17, 9.97], [2.62, 1.64, 6.04], [8.33, 5.3, 8.04], [6.86, 6.0, 1.3], [6.67, 6.17, 3.82], [3.18, 8.01, 6.43], [8.8, 6.53, 0.08], [5.04, 7.1, 10.64], [6.34, 2.29, 0.57], [8.76, 8.88, 10.16], [0.62, 9.86, 9.0], [6.79, 0.92, 6.48], [1.83, 0.89, 10.38], [2.3, 9.39, 2.9], [8.87, 1.16, 5.25], [10.49, 2.85, 1.04]], "Ca": [[4.52, 0.02, 7.75], [5.55, 9.53, 4.46], [0.15, 5.23, 2.46], [0.29, 7.0, 7.15], [10.6, 0.06, 1.75], [5.34, 4.28, 9.34], [1.22, 4.11, 9.03], [0.95, 7.86, 0.24], [0.77, 10.04, 5.85], [5.52, 2.62, 3.94], [2.95, 3.36, 1.73], [3.88, 6.88, 2.85], [8.43, 1.48, 9.54], [4.44, 0.35, 1.53], [0.45, 3.66, 5.5], [6.09, 7.26, 6.69]], "O": [[1.94, 8.16, 5.99], [8.2, 9.84, 9.29], [1.28, 10.25, 10.19], [2.26, 1.21, 0.94], [9.71, 8.37, 6.0], [9.2, 10.49, 5.27], [1.71, 10.55, 3.54], [9.97, 6.36, 0.67], [7.11, 5.18, 4.68], [2.32, 6.41, 9.53], [1.61, 5.13, 6.93], [9.67, 2.0, 4.52], [4.3, 8.7, 6.17], [4.77, 2.42, 8.07], [4.73, 8.37, 0.33], [5.79, 7.13, 4.12], [1.39, 8.66, 2.26], [8.58, 1.08, 2.63], [6.19, 8.91, 8.28], [9.59, 5.22, 8.17], [5.52, 6.3, 1.02], [6.3, 0.43, 3.0], [10.09, 2.95, 2.4], [10.08, 1.81, 0.28], [3.64, 9.21, 2.99], [7.82, 1.69, 5.94], [3.51, 1.52, 3.37], [7.68, 5.68, 0.28], [2.43, 6.11, 1.24], [5.27, 2.58, 1.34], [3.25, 4.4, 10.39], [7.02, 1.02, 0.83], [1.86, 4.46, 3.83], [9.49, 4.88, 4.41], [3.42, 2.75, 6.08], [4.25, 10.48, 10.01], [1.71, 1.67, 4.96], [0.35, 2.52, 7.54], [9.52, 9.27, 0.52], [1.74, 1.74, 9.28], [7.31, 6.06, 2.56], [7.05, 0.45, 7.79], [3.89, 4.54, 7.5], [0.41, 8.59, 8.75], [5.65, 0.78, 5.82], [7.38, 8.93, 5.67], [2.57, 0.57, 6.82], [4.19, 4.48, 3.4], [3.4, 6.84, 7.36], [7.92, 3.28, 3.5], [8.46, 7.57, 9.87], [4.71, 6.58, 9.43], [7.08, 5.38, 7.87], [3.42, 5.54, 5.35], [6.89, 2.96, 10.21], [0.2, 0.24, 8.16], [3.37, 8.53, 9.02], [0.7, 3.82, 0.67]]}}, "density": {"method": "The volume that VASP's r²SCAN+rVV10 gave after the learned potential's quench.", "known_error": "It was 4% from the measured density (root mean square) in 45 oxide glasses and dense films.", "g_per_cm3": 2.57}, "thermal_conductivity": {"method": "Calculated by the harmonic theory of Allen and Feldman, in r²SCAN+rVV10 without spin, by our plane-wave PAW DFT code. That relaxed the cell's atoms again at its volume, to 0.003 eV/Å, and found its force constants by perturbation theory, at 500 eV and Γ. They were interpolated to 4×4×4 wavevectors, with the long-ranged forces of the Born charges. A mode's diffusivity sums its couplings to the others by the heat flux, and we gave that sum's delta function a Gaussian's standard deviation of 1.5 meV, which is four spacings of the lower half of the modes. The modes have Bose–Einstein statistics, and the structure is frozen at every temperature. Anharmonicity, the long free paths of sound waves, any electrons' heat and a film's interfaces are left out.", "known_error": "It usually reads low, and it failed its check on films. For about 55 bulk oxide glasses at room temperature, it gave a median 0.8 of the measured value, and 0.65 to 1.1 for eight in ten. About a quarter of those were measured as diffusivities, which we multiplied by our own heat capacities. For 19 oxide and nitride films the median was 0.8 too, but that range was 0.5 to 1.6, and it predicted the changes between one laboratory's films no better than assuming none. In–Zn and In–Ga–Zn oxides read 0.45 to 0.75, and no oxide of Hf or Zr could be checked. Other temperatures are nearly unchecked, and the cold values can be much lower still, as Si₃N₄'s was at 100 K.", "cautions": ["Some of these results are doubtful; see the notes after them."], "at_300_k_w_per_m_k": 0.714, "along_x_y_and_z_at_300_k_w_per_m_k": [0.667, 0.766, 0.71], "by_temperature_w_per_m_k": {"100 K": 0.428, "150 K": 0.554, "200 K": 0.629, "250 K": 0.679, "300 K": 0.714, "400 K": 0.764, "500 K": 0.797, "600 K": 0.821}, "notes_on_the_results": {"cautions": ["In this cell, some interpolated modes away from Γ are imaginary, and are left out."]}}, "dielectric_response": {"method": "Perturbation theory in r²SCAN+rVV10 by our DFT code, on a shifted 2×2×2 mesh, with the ions' part from the harmonic modes at Γ. One soft mode can dominate that part in a cell.", "known_error": "These weren't themselves checked against measurements. In 356 oxide cells both constants were a median 2% above those of a method in VASP, whose static constant erred by about 25% against measured oxides. That one was 1.6 to 1.8 times too high for five of nine films with much La or Zr, and only 0.4 to 0.6 of the four highest measured constants, those of Nb₂O₅, SrTa₂O₆, LaLuO₃ and a bismuth borate.", "electronic_dielectric_constant": 2.63, "static_dielectric_constant": 8.09, "mean_born_charges_e": {"B": 2.12, "Ca": 2.38, "O": -1.68}}, "notes_on_the_results": {"caution": ["In this cell, as last relaxed in r²SCAN+rVV10 by our DFT code, boron has only two neighbours within 2 Å at 1 of 28 sites. The learned potential's fast quench often leaves such atoms, which a real glass needn't have. In r²SCAN+rVV10, cells with them typically have a harmonic mode at 1,800 to 2,100 cm⁻¹, which cells without them lack."]}, "run_times": ["r²SCAN+rVV10 relaxation, perturbation theory with a field and Allen–Feldman sums in our DFT code (102 atoms): 381 s on 16 vCPUs (AMD EPYC)."]}